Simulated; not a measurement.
{"series": "Knocking Ga, kicked with any ligands of its own, off β-Ga₂O₃, along the normal", "what_changes": "the face and its ending, and with them the slab", "about": "These values are gathered from the members' own records, and the series may have further members that aren't given here. A pair of members is compared in the methods that have both. The methods disagree on it if two put it in opposite orders, each by more than any stated margin, and it's otherwise too close to tell if one is within that margin. Signs are counted likewise. A percentage is null where the mean size is within the margin. Agreement between methods doesn't show that they're right.", "quantities": [{"quantity": "the least kick that takes it off, in eV", "methods_and_checks": ["Molecular dynamics in r²SCAN in VASP, on few k-points, with each threshold found to within 3%. Where surfaces are compared, each has one site, chosen for its few bonds to the host, and beside a foreign atom if any is. It needn't be the easiest site. A group's atoms all get the same velocity, and the threshold for a recoil of just one of them could be quite different. A sample was searched again in other functionals. Three thresholds in r²SCAN were checked against electron-beam damage. A threshold's largest part is the energy to free an atom, which was checked by 24 elements' cohesive energies, without zero-point or spin–orbit terms. In r²SCAN those are a mean of 0.36 eV (6%) off, and the differences between elements 0.51 eV (25%), of which 94% have the right sign. The three thresholds meet the marks that were set beforehand, and those differences miss theirs, of 20%. Neither check has a surface of this sort, so it's unchecked."], "members": [{"member": "a rearranged form of bare β-Ga₂O₃(010): Ga from atom 68, with 4 bonds to O", "note": "Its own record lists doubts.", "r²SCAN": 13.9}, {"member": "a rearranged form of fluorinated β-Ga₂O₃(010), with terminal F and bridging F: Ga from atom 115, with 6 bonds to F and O", "note": "GaF₃ leaves. Its own record lists doubts.", "r²SCAN": 12.0}]}, {"quantity": "the frozen removal energy, in eV", "methods_and_checks": ["In VASP, on few k-points. The energy to take the kicked atoms far away with every atom frozen, theirs and the slab's, as single points on the r²SCAN structure. The slab and the free atoms are each neutral, and each the lowest that a few starting spins led to. The other methods start from r²SCAN's electronic states, and only rVV10 has long-range dispersion. Nothing relaxes, so it's more than a desorption energy. It can't be measured."], "members": [{"member": "a rearranged form of bare β-Ga₂O₃(010): Ga from atom 68, with 4 bonds to O", "note": "Its own record lists doubts.", "r²SCAN": 11.19, "r²SCAN+rVV10": 11.38, "PBEsol": 11.76, "RPBE": 9.94, "HSE06": 11.26}, {"member": "a rearranged form of fluorinated β-Ga₂O₃(010), with terminal F and bridging F: Ga from atom 115, with 6 bonds to F and O", "note": "Its own record lists doubts.", "r²SCAN": 15.52, "r²SCAN+rVV10": 15.77, "PBEsol": 14.81, "RPBE": 12.82, "HSE06": 16.32}], "agreement": {"margin": 0.1, "all methods": {"on_each_member's_sign": {"agree": 2, "disagree": 0}, "on_each_pair's_order": {"agree": 1, "disagree": 0}}, "r²SCAN+rVV10 against r²SCAN": {"on_each_member's_sign": {"agree": 2, "disagree": 0}, "on_each_pair's_order": {"agree": 1, "disagree": 0}, "mean_difference": 0.22, "mean_absolute_difference_as_percent_of_the_mean_size": 1.6, "mean_absolute_difference_in_changes_between_members_as_percent_of_their_mean_size": 1.4}, "PBEsol against r²SCAN": {"on_each_member's_sign": {"agree": 2, "disagree": 0}, "on_each_pair's_order": {"agree": 1, "disagree": 0}, "mean_difference": -0.07, "mean_absolute_difference_as_percent_of_the_mean_size": 4.8, "mean_absolute_difference_in_changes_between_members_as_percent_of_their_mean_size": 29.6}, "RPBE against r²SCAN": {"on_each_member's_sign": {"agree": 2, "disagree": 0}, "on_each_pair's_order": {"agree": 1, "disagree": 0}, "mean_difference": -1.97, "mean_absolute_difference_as_percent_of_the_mean_size": 14.8, "mean_absolute_difference_in_changes_between_members_as_percent_of_their_mean_size": 33.5}, "HSE06 against r²SCAN": {"on_each_member's_sign": {"agree": 2, "disagree": 0}, "on_each_pair's_order": {"agree": 1, "disagree": 0}, "mean_difference": 0.435, "mean_absolute_difference_as_percent_of_the_mean_size": 3.3, "mean_absolute_difference_in_changes_between_members_as_percent_of_their_mean_size": 16.9}}}]}